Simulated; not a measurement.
{"reaction": "Cr(CO)4 → Cr(CO)3 + CO", "what": "Loss of CO from tetracarbonylchromium as a neutral molecule, in the gas", "ligands": {"CO": "carbonyl"}, "about": "Each species is calculated as one uncharged molecule in vacuum, in its lowest form found, whatever its form in a real solid, liquid or vapour. Molecules are chosen to fill series, and some have never been made.", "series": ["Loss of CO from M(CO)4 as a neutral molecule, in the gas", "Loss of CO from Cr(CO)ₙ as a neutral molecule, in the gas"], "method": {"program": "The DFT code, in Gaussian basis sets, with all electrons and scalar relativity (X2C).", "structures": "Shapes, conformers and spins were searched with the learned potential OrbMol-v2. The lowest few of each spin were then relaxed in PBE0-D3(BJ), which also gave the harmonic vibrations. That used x2c-TZVPPall on C and H, and the energies' basis on other atoms.", "energies": "Single points on those structures, each with a search for lower electronic states, in x2c-TZVPPall (quadruple zeta from K on) with added diffuse functions, and with no counterpoise correction. Open shells are unrestricted, and so is a singlet where that lowers it. Each species has the spin that is lowest in ωB97M-V, which is the main method. ωB97M(2) is a double hybrid. Its second-order term can fail badly for a partly filled d shell, above all in the first row.", "CCSD(T)": "On restricted Hartree–Fock orbitals, in x2c-TZVPPall, plus MP2's change on going to x2c-QZVPPall with added diffuse functions. Hf to Hg instead have cc-pwCVTZ-PP and cc-pwCVQZ-PP, with core potentials. The valence is correlated, with any shells just under it, and the rest is frozen. It isn't extrapolated to a complete basis.", "thermal_terms": "An ideal gas at 1 bar, of rigid rotors with PBE0-D3(BJ)'s unscaled harmonic vibrations. The entropy of modes under about 100 cm⁻¹ is damped by Grimme's formula. Only one conformer counts, so entropies and free energies of floppy molecules are rough. All the methods share these terms, and the spin–orbit shift.", "charges_and_bond_orders": "Intrinsic charges and spin populations come from the DFT code's own form of intrinsic atomic orbitals, and bond orders are Wiberg–Mayer indices in similar orbitals.", "spin_orbit_coupling": "Only degenerate radicals' first-order lowering is counted, from their PBE0 orbitals, or for a free atom from the DFT code's built-in PBE atom."}, "check_against_measurements": "On 25 measured binding enthalpies of neutral ligands (mostly CO on transition metals, and amines and ethers on group 13), ωB97M-V is off by a mean of 13 kJ/mol (12%), and misses the marks that were set beforehand. Its changes between like molecules are 52% off, and 23 of the 27 clear ones have the right sign. The other methods' mean errors are PBE0-D3(BJ) 14% (a miss), r²SCAN-D4 17% (a miss), ωB97M(2) 27% (a miss), CCSD(T) 9.9% on 18. CCSD(T)'s leaves out 2 cases with a free Cu atom or opposed spins, withheld by a rule made after this check showed that such values can be far off.", "check_of_the_search": "Of 139 random reactions that were searched again, with 2.5 times the effort and other random starts, 0 of 263 species and 2 of 32 saddles came out over 4 kJ/mol lower. The largest fall in a barrier was 41 kJ/mol (13%). The reaction enthalpies moved by a mean of 0.1 kJ/mol (0.04%). That leaves out 1 whose repeat hadn't ended.", "doubts": ["Some of these results are doubtful; see the notes after them."], "products_less_reactants": {"enthalpy_at_298_K_kJ_per_mol": {"ωB97M-V": 125.5, "PBE0-D3(BJ)": 150.7, "r²SCAN-D4": 198.2, "ωB97M(2)": 256.7, "CCSD(T)": 188.3}, "agreement": "The 5 values agree on its sign. They span 131 kJ/mol, or 105% of ωB97M-V's.", "its_parts_kJ_per_mol": {"ωB97M-V electronic energy": 136.9, "spin–orbit shift": 0.0, "PBE0-D3(BJ) zero-point energy": -17.9, "heating to 298 K": 6.5}, "PBE0-D3(BJ)_entropy_at_298_K_J_per_mol_K": 193, "ωB97M-V_Gibbs_energy_at_1_bar_kJ_per_mol": {"298 K": 68, "500 K": 28, "700 K": -11}, "D3(BJ)_dispersion's_part_of_PBE0's_value_kJ_per_mol": 10.4}, "the_broken_bond_in_PBE0-D3(BJ)": {"ligand": "CO", "distances_Å": {"Cr–C": 1.89}, "bond_order": 0.84, "relaxed_force_constant_N_per_m": 221, "ligand's_intrinsic_charge_e": -0.11, "ligand's_Bader_charge_e": -0.26, "electronic_energy_to_part_the_unrelaxed_fragments_kJ_per_mol": 287, "their_relaxation_afterwards_kJ_per_mol": {"the rest": -124, "the ligand": -2}}, "ceilings_on_the_rate": {"method": "A rough ceiling, as no path was searched: the equilibrium constant, times the rate at which the two products would rejoin if every collision of hard spheres 5 Å across did so, and at most kT/h. A barrier to rejoining, a change of spin or the need to line up makes the real rate lower, perhaps by powers of ten. It's the forward rate alone, in the high-pressure limit, so a small molecule at a reactor's pressure can be far slower, and a surface far faster. The rates aren't checked against measurements, and an error of 10 kJ/mol changes one 8-fold at 300 °C. The methods share their entropies, whose error can be tenfold too, and isn't in the spread.", "200 °C": {"log10_of_the_rate_per_s": {"ωB97M-V": 6.2, "PBE0-D3(BJ)": 3.4, "r²SCAN-D4": -1.8, "ωB97M(2)": -8.3, "CCSD(T)": -0.8}, "spread_across_methods_in_powers_of_ten": 14.5, "in_ωB97M-V": {"set_by": "the products' parting", "ΔH_kJ_per_mol": 126, "log10_of_the_prefactor_of_exp(−ΔH/RT)_per_s": 20.1}}, "300 °C": {"log10_of_the_rate_per_s": {"ωB97M-V": 8.6, "PBE0-D3(BJ)": 6.3, "r²SCAN-D4": 1.9, "ωB97M(2)": -3.4, "CCSD(T)": 2.8}, "spread_across_methods_in_powers_of_ten": 12.0, "in_ωB97M-V": {"set_by": "the products' parting", "ΔH_kJ_per_mol": 126, "log10_of_the_prefactor_of_exp(−ΔH/RT)_per_s": 20.0}}, "400 °C": {"log10_of_the_rate_per_s": {"ωB97M-V": 10.2, "PBE0-D3(BJ)": 8.3, "r²SCAN-D4": 4.6, "ωB97M(2)": 0.1, "CCSD(T)": 5.4}, "spread_across_methods_in_powers_of_ten": 10.2, "in_ωB97M-V": {"set_by": "the products' parting", "ΔH_kJ_per_mol": 125, "log10_of_the_prefactor_of_exp(−ΔH/RT)_per_s": 20.0}}}, "species": [{"species": "Cr(CO)4", "name": "tetracarbonylchromium", "formula": "C4CrO4", "spin": "singlet", "spins_tried": ["singlet", "triplet", "quintet"], "electronic_energies_of_other_low_spins_over_this_one_kJ_per_mol": {"quintet": {"ωB97M-V": 30.6, "PBE0-D3(BJ)": 32.3, "r²SCAN-D4": 66.2, "ωB97M(2)": 136.2}}, "starts_relaxed": {"by the learned potential": 54, "by DFT, until clearly higher": 6}, "in_PBE0-D3(BJ)": {"bonds_to_the_centre": [{"ligand": "CO", "count": 2, "distances_Å": {"Cr–C": 1.89}, "bond_order": 0.84, "relaxed_force_constant_N_per_m": 221, "ligand's_intrinsic_charge_e": -0.11}, {"ligand": "CO", "count": 2, "distances_Å": {"Cr–C": 1.809}, "bond_order": 1.12, "relaxed_force_constant_N_per_m": 307, "ligand's_intrinsic_charge_e": -0.11}], "angles_degrees": {"C–Cr–C": [88, 90, 175]}, "centre's_charge_e": {"intrinsic": 0.43, "Bader": 1.12}, "dipole_moment_D": 3.9, "highest_filled_level_eV": -6.76, "orbital_gap_eV": 3.8, "zero_point_energy_kJ_per_mol": 89.7, "entropy_at_298_K_J_per_mol_K": 392, "strongest_harmonic_infrared_bands_[cm⁻¹,km/mol]": [[465, 91], [2028, 1255], [2054, 547], [2062, 2360], [2162, 38]], "atoms_Å": "Cr 0.000 0.000 0.000; C -1.070 -1.514 -0.369; O -1.781 -2.354 -0.669; C -1.521 0.970 0.139; O -2.485 1.588 0.212; C 0.040 0.331 -1.778; O 0.053 0.550 -2.905; C 0.971 1.601 0.259; O 1.477 2.620 0.334"}}, {"species": "Cr(CO)3", "name": "tricarbonylchromium", "formula": "C3CrO3", "spin": "quintet", "⟨S²⟩_in_ωB97M-V": 6.099, "spins_tried": ["singlet", "triplet", "quintet"], "electronic_energies_of_other_low_spins_over_this_one_kJ_per_mol": {"singlet": {"ωB97M-V": 16.8, "PBE0-D3(BJ)": 16.7, "r²SCAN-D4": -20.3, "ωB97M(2)": -97.3}, "triplet": {"ωB97M-V": 45.1, "PBE0-D3(BJ)": 34.9, "r²SCAN-D4": 19.8, "ωB97M(2)": 1.4}}, "starts_relaxed": {"by the learned potential": 54, "by DFT, until clearly higher": 16}, "in_PBE0-D3(BJ)": {"bonds_to_the_centre": [{"ligand": "CO", "count": 2, "distances_Å": {"Cr–C": 1.97}, "bond_order": 0.74, "relaxed_force_constant_N_per_m": 175, "ligand's_intrinsic_charge_e": -0.18}, {"ligand": "CO", "count": 1, "distances_Å": {"Cr–C": 1.951}, "bond_order": 0.73, "relaxed_force_constant_N_per_m": 181, "ligand's_intrinsic_charge_e": -0.24}], "angles_degrees": {"C–Cr–C": [102, 156]}, "centre's_charge_e": {"intrinsic": 0.59, "Bader": 0.95}, "centre's_intrinsic_spin_population": 3.79, "dipole_moment_D": 0.92, "highest_filled_level_eV": -5.12, "orbital_gap_eV": 2.23, "zero_point_energy_kJ_per_mol": 58.4, "entropy_at_298_K_J_per_mol_K": 387, "strongest_harmonic_infrared_bands_[cm⁻¹,km/mol]": [[402, 32], [476, 50], [507, 88], [2048, 1251], [2066, 2679]], "atoms_Å": "Cr 0.000 0.000 0.000; C 1.018 -0.599 -1.577; O 1.614 -0.902 -2.498; C 0.097 1.941 -0.165; O 0.154 3.079 -0.262; C -1.060 -0.220 1.646; O -1.676 -0.303 2.600"}}, {"species": "CO", "name": "carbon monoxide", "formula": "CO", "smiles": "[C-]#[O+]", "spin": "singlet"}], "notes_on_the_results": {"doubts": ["ωB97M-V's reaction energy is 63 kJ/mol below CCSD(T)'s 200 (both electronic), so the main value is unsure.", "The reaction energy by ωB97M(2) lies 59 kJ/mol outside the range of ωB97M-V, PBE0-D3(BJ) and r²SCAN-D4. Either side may be wrong, as where one determinant describes a species badly.", "The methods disagree on the spin of Cr(CO)3: the singlet is lower in r²SCAN-D4 and ωB97M(2). Every value is for the quintet."]}, "run_times": ["search over shapes, conformers and spins, with the learned potential OrbMol-v2, 3 runs (2 to 9 atoms): 11 to 92 s each on 4 vCPUs (AMD EPYC, Intel Xeon).", "PBE0-D3(BJ) relaxations and vibrations, in the DFT code, 3 runs (2 to 9 atoms): 6 to 4,983 s each on 4 vCPUs (AMD EPYC).", "single points in four functionals, with PBE0's charges and bond orders, in the DFT code, 6 runs (2 to 9 atoms): 9 to 448 s each on 4 vCPUs (AMD EPYC).", "CCSD(T) in a triple-zeta basis, and MP2 in a quadruple-zeta one, in the DFT code (9 atoms): 209 s on 16 vCPUs (AMD EPYC).", "CCSD(T) in a triple-zeta basis, and MP2 in a quadruple-zeta one, in the DFT code (7 atoms): 821 s on 8 vCPUs (AMD EPYC).", "CCSD(T) in a triple-zeta basis, and MP2 in a quadruple-zeta one, in the DFT code (2 atoms): 3 s on 4 vCPUs (AMD EPYC).", "PBE0-D3(BJ) single points of the two unrelaxed fragments, in the DFT code (7 atoms): 18 s on 4 vCPUs (AMD EPYC)."]}